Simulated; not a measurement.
{"property": "core-level binding energies and their shifts (XPS)", "surface": "hydroxylated wurtzite ZnO(0001), with 5.6 bridging OH per nm²", "species": "SiH2I2 (diiodosilane), adsorbed whole. Its Si is bonded to 1 O of the surface. It accepts 1 hydrogen bond. Within the slab 3 Zn–O bonds opened.", "structure_from": "r²SCAN+rVV10 in our DFT code relaxed it, after a search with a learned potential. It's the lowest structure found in which the adsorbate stays whole, but the search also met a lower product of a reaction. In that functional it lies at -1.76 eV from the clean slab and the free adsorbate.", "series": ["Core levels after adsorption of the disubstituted silanes, SiH2X2, on hydroxylated wurtzite ZnO(0001), with 5.6 bridging OH per nm², changing the group X", "Core levels after adsorption of SiH2I2 on hydroxylated (0001) faces of semiconductors, changing the compound", "Core levels after adsorption of SiH2I2 on hydroxylated crystalline oxides, changing the oxide"], "slab": "The slab was cut from the bulk crystal, with 4 bilayers, of which the lowest 2 are held. It has one OH for every two top Zn, at places that were sought with the learned potential PET-MAD and ranked in r²SCAN+rVV10. Its back has H on half of the O, which fills its bands. Here its cell has 14 H, 54 O, 48 Zn, Si and 2 I in all, on 1.08 nm², which makes 0.92 of the added species per nm². The slab is undoped, so the field of the crystal's spontaneous polarisation isn't screened by carriers.", "definition": "A binding energy is the energy that takes one electron out of that atom's core shell, with the other electrons relaxed and the nuclei held, as in the main line of an X-ray photoelectron spectrum (XPS). It counts from the clean face's vacuum level, with the substrate's own lines held where they are on the clean face, as spectra are aligned in practice. A measured spectrum counts from the sample's Fermi level, and so lies several eV lower, so it's the distances between the lines here, the substrate's included, that compare with one. A shift is this line less the other, so that a positive one is a higher binding energy. Its initial-state part is the change in the depth of the shell's Kohn–Sham level without a hole, and its final-state part is the rest, which is negative where the hole is better screened. Satellites, multiplets and vibrations are left out.", "method": "Plane-wave PAW DFT in VASP 6.6.1, in r²SCAN, HSE06 and PBEsol, all on that one structure, with a cutoff of 450 eV, real-space projectors, Gaussian smearing of 0.05 eV, the Γ point, and the Coulomb kernel cut off across the vacuum. The PAW files are H, O, Zn, Si_GW and I. Each energy is the difference of two self-consistent total energies, with and without the hole (ΔSCF). The hole is spherical and has no spin, and the rest of the core is frozen. The runs have no spin. The electron leaves the slab. Our own classical correction turns the thin slab, with a hole in every cell, into a thick solid with one hole. It treats the hole as a charge in a layered dielectric (after Komsa and Pasquarello, Phys. Rev. Lett. 110, 095505, 2013), whose permittivity is the slab's own answer to a field in r²SCAN. With a hole the bands' fillings are held, with few or no empty bands, so VASP's warnings of too few bands and of their order are expected. The energy is minimised until a step gains under 3 meV, or for at most 16 steps (twice, if those still gain over 30), in PBEsol from the ground state's orbitals, and then in each other functional from the last one's. That aims at the state which grows out of the ground state, though where the hole pulls an empty level down, electrons can drift into it. Charges are Bader's, from critic2, and count the hole's own. They're only a rough guide to a shift, since a hole makes its atom's basin swell, and the border between two atoms of one element moves easily. So a species' gain of Bader electrons overstates what the hole draws from the slab, most of all where its atom is bonded to the surface. A bond here is a distance within about 0.4 Å of the sum of two covalent radii.", "scale": "The calculation gives only differences, so each functional is made to match one measured line of each element, which no shift depends on: Si 2p3/2 at 107.1 eV in SiH4 gas (our estimate from the 107.3 eV that Ozaki et al., 2016 give for Si 2p, which we take for the doublet's centre); I 3d5/2 at 627.56 eV in HI gas (as given by Beach, 1985); O 1s at 539.9 eV in H2O gas (as given by Ozaki et al., 2016); Zn 2p3/2 at 1021.8 eV from the Fermi level in zinc (as given by the X-Ray Data Booklet), with HSE06 made to match r²SCAN on ZnMe2 gas instead. ", "known_errors": "Our lab check was on OH, water and small molecules on oxides, half of them on TiO₂. r²SCAN missed 14 measured shifts between two lines of one element in one sample by 0.30 eV on average, or 11% of their mean size (HSE06 by 0.31 eV and PBEsol by 0.29 eV), and by 1.1 at most, and had the right sign in 14 of the 14 of 0.2 eV or more. It missed 4 distances between lines of unlike elements by 0.34 eV on average, or 0.16% (HSE06 by 0.26 eV and PBEsol by 0.53 eV), and by 0.5 at most. That met our own marks. It had no case like this one, with such a species on this sort of substrate, so these values' errors may be larger. The scale of Zn is set in a metallic crystal, and carries over to other materials less well. On such scales r²SCAN's binding energies of gases were off from measurements by -0.1 to +0.1 eV for Sn, -1.2 to -0.3 eV for Ti, -1.1 to -0.3 eV for Cr, +0.3 to +0.4 eV for Fe and +0.2 to +0.9 eV for Co (at most 0.3%), and no other element was tested. A distance between such a line and another element's has that error too, and shifts between like compounds should be surer. On the molecules by which we chose the PAW files, r²SCAN's shifts differed on average from those of all-electron PySCF, whose whole core relaxes, by 0.18 eV for Si (7%; 6 molecules; 0.11 eV in the final-state part alone), 0.05 eV for I (1%; 3 molecules; 0.32 eV in the final-state part alone), 0.03 eV for O (2%; 8 molecules; 0.05 eV in the final-state part alone) and 0.14 eV for Zn (6%; 3 molecules; 0.29 eV in the final-state part alone). In tests on a few insulators and semiconductors, a line moved by 0.03 eV on average and 0.16 at most with the holes twice as far apart, at the same coverage (21 holes, in PBEsol); by 0.03 eV on average and 0.10 at most with a thicker slab (9 holes, in PBEsol); by 0.01 eV on average and 0.08 at most with a finer k-mesh (15 holes, in PBEsol); by 0.03 eV on average and 0.13 at most with a cutoff of 600 eV and exact projectors (9 holes, in r²SCAN). Between our thin slabs of one compound, the distance of the substrate's own lines from each other varies by up to about 0.4 eV (0.7 in SrTiO₃). No shift of a surface species from a free molecule was checked against measurements, and such a one also has the error of the face's vacuum level. The lines are for this coverage, and include the field of the species in the other cells. In three PBEsol tests outside metals, a quarter of the coverage moved a line by 0.14 to 0.37 eV, or 14 to 27% of the species' change to the vacuum level. A line also depends on its structure: bonds 0.02 Å shorter moved one molecule's Hf 4f by 0.22 eV.", "substrate": {"about": "Its own lines are of a hole on one atom near the clean slab's middle, which is only 5 Å under its outermost atoms, moved by their initial-state shifts to the mean of that element's atoms there.", "doubt": "This polar slab has a field of its own, which tilted the inner levels by about 0.14 eV a bilayer in a PBEsol test of one ending. That lowers the top's lines against the substrate's own by roughly 0.2 eV, which isn't taken out, and can be most of a shift.", "binding_energy_eV": {"Zn 2p3/2": {"r²SCAN": 1024.07, "HSE06": 1024.06, "PBEsol": 1024.09}, "O 1s": {"r²SCAN": 533.28, "HSE06": 533.11, "PBEsol": 533.52}}, "standard_deviation_of_those_atoms'_levels_in_r²SCAN_eV": {"Zn": 0.13, "O": 0.07}, "electronic_permittivity_in_the_slab's_middle_in_r²SCAN": 4.6, "change_of_the_vacuum_level_from_the_clean_face's_in_r²SCAN_eV": 2.22}, "lines": [{"line": "Si 2p3/2", "atom": "Si1", "which_is": "Si in SiH2I2, bonded to 2 H and 2 I, and to O of the surface", "atoms_like_it_with_itself": 1, "bond_lengths_ang": {"H": [1.47, 1.5], "I": [2.57, 2.8], "surface O": [1.73]}, "height_over_the_clean_face's_outermost_heavy_atom_ang": 1.7, "binding_energy_eV": {"r²SCAN": 104.73, "HSE06": 104.82, "PBEsol": 104.63}, "shifts": [{"from": "free SiH2I2's Si bonded to 2 H and 2 I", "eV": {"r²SCAN": -3.3, "HSE06": -3.25, "PBEsol": -3.34}, "initial-state_part_in_r²SCAN_eV": -2.05, "final-state_part_in_r²SCAN_eV": -1.25}], "in_r²SCAN": {"bader_charge_without_and_with_the_hole_e": [2.5, 1.61], "species'_gain_of_bader_electrons_with_the_hole": 0.3, "correction_for_the_hole's_images_already_included_eV": 3.34}}, {"line": "I 3d5/2", "atom": "I2", "which_is": "I in SiH2I2, bonded to Si", "atoms_like_it_with_itself": 1, "bond_lengths_ang": {"Si": [2.8]}, "hydrogen_bonds": ["accepted from O, 2.50 Å from the H"], "height_over_the_clean_face's_outermost_heavy_atom_ang": 3.3, "binding_energy_eV": {"r²SCAN": 621.81, "HSE06": 621.78, "PBEsol": 621.92}, "shifts": [{"from": "free SiH2I2's I bonded to Si", "eV": {"r²SCAN": -4.83, "HSE06": -4.87, "PBEsol": -4.73}, "initial-state_part_in_r²SCAN_eV": -3.42, "final-state_part_in_r²SCAN_eV": -1.41}], "in_r²SCAN": {"bader_charge_without_and_with_the_hole_e": [-0.61, 0.08], "species'_gain_of_bader_electrons_with_the_hole": 0.18, "correction_for_the_hole's_images_already_included_eV": 3.51}}, {"line": "I 3d5/2", "atom": "I3", "which_is": "I in SiH2I2, bonded to Si", "atoms_like_it_with_itself": 1, "bond_lengths_ang": {"Si": [2.57]}, "height_over_the_clean_face's_outermost_heavy_atom_ang": 1.4, "binding_energy_eV": {"r²SCAN": 623.31, "HSE06": 623.3, "PBEsol": 623.34}, "shifts": [{"from": "free SiH2I2's I bonded to Si", "eV": {"r²SCAN": -3.33, "HSE06": -3.34, "PBEsol": -3.31}, "initial-state_part_in_r²SCAN_eV": -1.76, "final-state_part_in_r²SCAN_eV": -1.57}], "in_r²SCAN": {"bader_charge_without_and_with_the_hole_e": [-0.52, 0.07], "species'_gain_of_bader_electrons_with_the_hole": 0.21, "correction_for_the_hole's_images_already_included_eV": 3.3}}, {"line": "O 1s", "atom": "O4", "which_is": "surface O bonded to H and Zn, and to Si of the species", "atoms_like_it_with_itself": 1, "bond_lengths_ang": {"H": [1.01], "Zn": [2.04], "species Si": [1.73]}, "hydrogen_bonds": ["donated to O, 1.58 Å from the H"], "height_over_the_clean_face's_outermost_heavy_atom_ang": 0.6, "binding_energy_eV": {"r²SCAN": 534.83, "HSE06": 534.75, "PBEsol": 534.85}, "shifts": [{"from": "the substrate's own line", "eV": {"r²SCAN": 1.55, "HSE06": 1.64, "PBEsol": 1.32}, "initial-state_part_in_r²SCAN_eV": 0.5, "final-state_part_in_r²SCAN_eV": 1.05}], "in_r²SCAN": {"bader_charge_without_and_with_the_hole_e": [-1.49, -0.92], "correction_for_the_hole's_images_already_included_eV": 3.19}}, {"line": "Zn 2p3/2", "atom": "Zn5", "which_is": "surface Zn bonded to 4 O", "atoms_like_it_with_itself": 3, "bond_lengths_ang": {"O": [1.96, 1.96, 2.0, 2.11]}, "height_over_the_clean_face's_outermost_heavy_atom_ang": -1.3, "binding_energy_eV": {"r²SCAN": 1024.65, "HSE06": 1024.71, "PBEsol": 1024.57}, "shifts": [{"from": "the substrate's own line", "eV": {"r²SCAN": 0.58, "HSE06": 0.65, "PBEsol": 0.48}, "initial-state_part_in_r²SCAN_eV": 0.38, "final-state_part_in_r²SCAN_eV": 0.2}], "in_r²SCAN": {"bader_charge_without_and_with_the_hole_e": [1.29, 1.85], "range_of_the_like_atoms'_initial-state_shifts_from_this_one_eV": [0.0, 0.14], "correction_for_the_hole's_images_already_included_eV": 3.0}}, {"line": "O 1s", "atom": "O6", "which_is": "surface O bonded to H and 2 Zn", "atoms_like_it_with_itself": 1, "bond_lengths_ang": {"H": [0.96], "Zn": [2.1, 2.12]}, "hydrogen_bonds": ["accepted from O, 1.58 Å from the H"], "height_over_the_clean_face's_outermost_heavy_atom_ang": 0.1, "binding_energy_eV": {"r²SCAN": 534.75, "HSE06": 534.67, "PBEsol": 534.81}, "shifts": [{"from": "the substrate's own line", "eV": {"r²SCAN": 1.47, "HSE06": 1.55, "PBEsol": 1.29}, "initial-state_part_in_r²SCAN_eV": 0.42, "final-state_part_in_r²SCAN_eV": 1.05}], "in_r²SCAN": {"bader_charge_without_and_with_the_hole_e": [-1.29, -0.82], "correction_for_the_hole's_images_already_included_eV": 3.1}}], "agreement_of_the_functionals": {"shifts_whose_sign_they_agree_on": 6, "shifts_whose_sign_they_disagree_on": 0, "their_mean_span": "0.17 eV, or 7% of the shifts' mean size"}, "clean_face's_top_atoms'_binding_energies_in_r²SCAN_eV": ["O bonded to H and 3 Zn, 0.0 Å deep: 534.63", "Zn bonded to 5 O, 1.1 Å deep: 1024.53", "Zn bonded to 4 O, 1.4 Å deep: 1024.38", "O bonded to 4 Zn, 1.7 Å deep: 533.29", "O bonded to 4 Zn, 2.1 Å deep: 533.06"], "structure": {"about": "In Å, with z along the outward normal. The atoms with lines are numbered, and the rest of the species and the slab's nearest atoms follow.", "cell_ang": [[11.174, 0.0, 0.0], [-5.587, 9.677, 0.0], [0.0, 0.0, 24.0]], "atoms": ["Si1 0.00 0.00 0.00", "I2 1.31 1.91 1.57", "I3 -1.99 1.61 -0.27", "O4 -0.81 -1.06 -1.09", "Zn5 1.81 -5.53 -3.00", "O6 0.53 -3.21 -1.56", "H 1.24 0.14 -0.83", "H -0.02 -0.85 1.21", "H 0.78 -3.78 -0.82", "H -0.31 -1.94 -1.13", "O 2.87 -7.10 -3.50", "O 0.03 -5.28 -3.77", "O 2.83 -3.86 -3.41", "Zn -1.01 -0.56 -3.06", "Zn -0.84 -3.70 -3.07", "O 0.75 -6.83 -1.71", "Zn 1.77 -2.25 -2.98", "Zn 1.83 1.23 -2.92", "H 1.03 2.70 -0.79", "O 0.00 -2.07 -3.79", "O 0.98 2.73 -1.76", "H 0.64 -6.80 -0.76", "Zn -0.79 -6.92 -3.07", "O 2.76 -0.53 -3.32", "Zn 2.84 -7.05 -5.47", "Zn -0.81 2.63 -2.93", "Zn -3.87 1.02 -2.76", "O 1.92 -5.42 -6.15", "Zn 2.83 -3.81 -5.46", "O 0.01 0.99 -3.64", "O -2.88 -0.60 -3.51", "Zn 0.00 -5.36 -5.70"]}, "run_times": ["the ground state of a slab in VASP, in PBEsol and then r²SCAN and then HSE06, with its answer to a field (119 atoms): 1,517 s on 16 vCPUs (AMD EPYC).", "a core hole of a slab in VASP, in PBEsol and then r²SCAN and then HSE06, 6 runs (119 atoms): 1,417 to 2,071 s each on 16 vCPUs (AMD EPYC, Intel Xeon)."]}